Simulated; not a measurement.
{"material": "amorphous Al₀.₈Si₀.₂N₁.₀₇ on monolayer WSe₂", "family": "amorphous insulators on monolayer channels", "design": {"channel": "WSe2", "host": "Al", "guest": "Si", "share": 0.2, "nitrogen": 1}, "what": "band alignment of amorphous Al₀.₈Si₀.₂N₁.₀₇ and monolayer WSe₂, as the mean of 11 stacks", "method": "A stack is periodic, with one perfect trigonal prismatic sheet of 12 formula units between the two faces of a film of the insulator. The film was melted and quenched alone by the learned potential PET-MAD, with every mass set to 25 u, and four hydrogens on each face, which extra anions balance (two H₂O in an oxide). Restraints kept it within 21 Å, the anions apart, and each hydrogen on an anion near its face. That potential, with D3's dispersion, laid the sheet on the film and set the stack's height. Then r²SCAN+rVV10 relaxed its atoms for up to about eight steps at Γ, and r²SCAN at one other k-point lined up the sheet and the film's middle by the potentials at their atoms. The insulator's edges are medians over 5 cells of the glass alone, which PET-MAD quenched and r²SCAN relaxed. They are from PBE0 with 1/ε∞ of exact exchange, in one snapshot of PET-MAD's zero-point and 300 K vibrations. The sheet is cut from the 2H crystal, as r²SCAN+rVV10 relaxes that. Its edges are the free sheet's in HSE06, each moved as spin–orbit coupling moves r²SCAN's. The code is our DFT code, but for the crystal, the spin–orbit shifts and the glass's ε∞, which are VASP's. VASP is version 6.6.1, in our patched build r9 for the channel, and our patched build r10 for the permittivity. Stacks and cells of the glass are tested by their structures, with limits of our own, and those that fail are left out of the means. A stack fails if its film flew apart in the melt, if its film is polarised, if it holds a molecule of N₂, or if it partly crystallised. A cell of the glass fails for either of the last two reasons, and also counts as partly crystallised if neighbouring cations' bond-order vectors q₆ overlap by over 0.5 on average. One with a bond between two anions is also run in r²SCAN on 2×2×2 k-points, and fails unless it has a gap of at least 0.5 eV there. Any that fail several tests are counted under only one. The method's own check against measurements was made without these tests. A film counts as polarised if its ions' formal charges, such as −2 for O, add up to a dipole of over 15 e Å, or if its potential varies by over 1 eV with depth. That potential is r²SCAN's at the atoms, less the bulk glass's, averaged over each of six layers 3 Å deep, and without the part that the two surfaces share in the median of this design's films. A bond between two anions is in 1 of the 5 cells of the glass that count. PET-MAD gives forces in two ways, as the gradient of its energy and by a quicker direct prediction, which needn't agree with it. The glass alone was quenched with the gradient. The stacks, and the glasses in the method's own check against measurements, were quenched with the direct forces. The optical permittivity is from r²SCAN in VASP.", "check_against_measurements": {"summary": "This method failed its check, against 20 barriers for holes by photoemission on MoS₂ and WS₂ of one or more layers. A change of insulator was 1.31 eV off (root mean square), where 0.5 was allowed and predicting no change gives 1.28. The values were 1.0 eV off, and the worst, one each of TiO₂ and ZnO, 2.5 eV. Three changes of channel on silica were 0.95 eV off, against 0.57. Six conduction edges by internal photoemission were from 0.4 eV too low to 1.4 eV too high. These figures are from before hydrogen was tethered to the anions in the melt. The channel's gap, which the barrier for electrons subtracts, is unchecked, as are the density, the permittivity and the bonds.", "properties": {}}, "caveats": ["A stack has a gap if r²SCAN gives it over 0.3 eV at its one k-point. The others are averaged in, and the mean is unsound if they are the majority.", "By our own rule, a cell is partly crystallised if its cations' strongest Bragg peak is over half a perfect crystal's. Glassy ones have 0.15 to 0.4 of it, and some lie between.", "The hybrid's gaps of these glasses can miss those of real films by about 2 eV either way. Silica's is 9.9 eV against a measured 8.9 (Afanas'ev and Stesmans, 2000).", "The quick quench leaves defects in some films, such as molecules of water, or silicon with under four anions."], "caution": "Some of these results are doubtful; see the notes after them.", "percent_of_stacks_with_a_gap": 100.0, "channel_gap_ev": 1.763, "values": {"electron_barrier_ev": 1.448, "hole_barrier_ev": 1.088, "insulator_gap_ev": 4.299, "density_g_cm3": 3.137, "optical_permittivity": 4.447}, "standard_errors_of_sampling": {"electron_barrier_ev": 0.205, "hole_barrier_ev": 0.137, "insulator_gap_ev": 0.18, "density_g_cm3": 0.012, "optical_permittivity": 0.063}, "standard_deviation_between_stacks_ev": 0.311, "with_the_glass_edges_from": {"r2scan": {"electron_barrier_ev": 1.193, "hole_barrier_ev": 0.177}, "hse06": {"electron_barrier_ev": 1.301, "hole_barrier_ev": 0.842}, "dielectric_dependent_pbe0_at_rest": {"electron_barrier_ev": 1.586, "hole_barrier_ev": 1.117}}, "tests_of_the_structures": {"stacks": {"calculated": 16, "passed": 11, "polarised": 5}, "cells_of_the_glass": {"calculated": 6, "passed": 5, "partly_crystallised": 1}}, "estimate_for_four_sheets": {"how": "No such stack was calculated. Four free sheets' edges are placed by the potentials at their outermost sheet's atoms, in the monolayer's line-up. They are from a 6×6 k-mesh, which can widen the gap by about 0.1 eV.", "electron_barrier_ev": 1.564, "hole_barrier_ev": 1.145, "channel_gap_ev": 1.59}, "definitions": "The barrier for holes is the channel's valence edge less the insulator's, and that for electrons is the insulator's conduction edge less the channel's. By our own rule, the glass's valence edge passes over one filled level for every 20 anions, which in oxides usually puts it 0.2 to 0.7 eV under the highest, and with nitrogen can put it further. Its conduction edge passes over up to as many empty levels that are spread over fewer than ten atoms.", "notes_on_the_results": {"caveats": ["The barriers rest on the dipoles of the film's faces, which the potential and the assumed amount of hydrogen set, and the standard errors leave that out. The potential feels no long-range field, and nothing keeps a film unpolarised. So a stack's barriers are for the film's middle, between faces whose own can differ by up to 1 eV in the stacks that count. An insulator that is grown on a sheet may meet it quite differently, and its screening of the sheet's gap isn't included."]}, "run_times": ["r²SCAN and HSE06 on the channel in our DFT code, 2 runs (3 to 12 atoms): 24 to 45 s each on 16 vCPUs (AMD EPYC, Intel Xeon).", "melt and quench of the film with PET-MAD, 16 runs (176 atoms): 1,138 to 3,242 s each on 4 vCPUs (AMD EPYC, Intel Xeon).", "relaxation of the sheet on the film with PET-MAD and D3, 16 runs (212 atoms): 374 to 795 s each on 4 vCPUs (AMD EPYC, Intel Xeon).", "r²SCAN+rVV10 relaxation of the stack in our DFT code, 16 runs (212 atoms): 62 to 147 s each on 16 vCPUs (AMD EPYC, Intel Xeon).", "melt, quench and vibrations of the glass with PET-MAD, on its energy's gradient, 6 runs (124 atoms): 4,889 to 4,981 s each on 4 vCPUs (AMD EPYC).", "r²SCAN relaxation of the glass in our DFT code, 6 runs (124 atoms): 65 to 407 s each on 16 vCPUs (AMD EPYC).", "levels of the glass in our DFT code, once with HSE06 and twice with dielectric-dependent PBE0, 6 runs (124 atoms): 93 to 355 s each on 16 vCPUs (AMD EPYC).", "r²SCAN bands of the glass on 2×2×2 k-points in our DFT code (124 atoms): 27 s on 16 vCPUs (AMD EPYC)."]}